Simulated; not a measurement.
{"property": "hyperfine couplings of a paramagnetic defect, as ESR and ENDOR would see them", "host": "wurtzite AlN", "formula": "AlN", "defect": "O on a site of N next to Sc on a site of Al", "symbol": "O_N–Sc_Al", "charge": 0, "spin_S": "1/2", "method": "Every coupling is calculated by DFT, and not measured, in the plane-wave PAW program VASP 6.6.1 (a patched build), with the tensors as in Szász, Hornos, Marsman and Gali (Phys. Rev. B 88, 075202). Each is under its method's name: the screened hybrid HSE06; DD-PBE0, an unscreened hybrid with a share of 1/ε∞ = 0.236 of exact exchange (with ε∞ from r²SCAN in our DFT code); the meta-GGA r²SCAN; or the GGA PBEsol. With less exact exchange a trapped carrier tends to spread further. The cell has 160 sites, on r²SCAN's lattice from our DFT code, with the Γ point alone, a cutoff of 400 eV and the PAW files Al_GW, N, O and Sc_sv. The starting structure and the spin came from an earlier search over sites, shapes and spins, in r²SCAN and HSE06 in our DFT code. HSE06 relaxed it at that spin, aiming at forces under 0.05 eV/Å. Each method was then made self-consistent at that one structure and spin, from HSE06's orbitals. To show the one k-point's error, which is probably smaller in the hybrids, PBEsol was also run on a 2×2×2 Monkhorst–Pack mesh. The contact term includes VASP's perturbative term for the core's polarisation at N, O and Sc, which VASP finds with a GGA's potential in every method. It leaves out the frozen core's polarisation at Al. The calculation is scalar-relativistic, with no spin–orbit coupling, and so has no g shift and no orbital term. It has no vibrations either. Nuclear spins, moments and abundances are from EasySpin's table, after Stone (IAEA INDC(NDS)-0658 and 0650).", "lab_check": "Couplings of a host's own d metal, or of a guest like it, with spin in its d shell are hardly checked, and may be as poor as those of other transition metals. For transition-metal guests' own nuclei, the method missed its check against 28 measured couplings: HSE06's median error in a coupling's size was 39%, with 8 within 30%. DD-PBE0's was 39%, r²SCAN's 51% and PBEsol's 48%. Even the 16 d³ and d⁵ ions of V to Fe, which have little orbital moment, were all too small in size in HSE06, by 30 to 57%. The 5 d⁷ and d⁸ ions of Co, Ni and Cu, whose orbital term is left out, were all too large, by 15 to 216%. For nuclei other than transition-metal guests' own, the method passed its check against 73 measured couplings of 45 centres: HSE06's median error in a coupling's size was 7%, with 65 within 30%. DD-PBE0's was 7%, r²SCAN's 10% and PBEsol's 19%. HSE06's median error in 16 measured quadrupole couplings' sizes was 8%, and 58 of 71 centres had the point group of their source's model. Signs weren't checked, and many of the measured values were read from abstracts or from others' tables. Another 8 measured centres have no finished calculation.", "known_error": "In tests in HSE06 on a few centres, the largest coupling of the atom with the most spin changed by up to 7% in a cell twice as large (5 centres, in SiC, AlN, Si₃N₄ and HfO₂), by up to 3% with a higher cutoff and finer grids (9 centres), and by under 1% when relaxed further (10). In the first two of those tests, weaker couplings changed by up to 11% and 6%. All of those were at the Γ point. For five more centres in smaller cells of InGaZnO₄, In₂O₃ and ZnO, three of them at a mean-value point, the higher cutoff and finer grids changed none by over 4%. In narrower gaps the spin reaches further, and the errors are larger: for Se⁺ in Si, in PBEsol, 512 sites on a mesh changed the nearest Si's coupling by about 20%, and a weaker one by over a factor of two. Each PAW file was tested on a few small radicals or free ions, against all-electron X2C in PySCF in the same functional, with the coupling's operator by our own code. Each isotope below has VASP's error in a for the worst test with s-like spin, and for the worst with pure p or d spin, whose a comes from polarisation alone, where there was such a test. Those errors are percentages of the all-electron HSE06 value, and a positive one lies on the side away from zero. With p or d spin, much of r²SCAN's and PBEsol's difference from HSE06 in a is this error in the core's treatment, so b and the atoms' spins compare the functionals more fairly. The field gradients weren't tested in that way. Quadrupole couplings of B, Zn, Ga, Ge and In may be somewhat off. Searching 61 defects again, with three times the random moves, found a lower state at 7 of their 183 stable charges (4%).", "definitions": "Couplings are for H = S·A·I, with the state's whole spin S, and include the sign of the isotope's magnetic moment. The isotropic part a is the contact term. The axial part b is half of the dipolar principal value of largest size, so an axial tensor has a + 2b along its axis and a − b across it. At g = 2, 28.0 MHz splits a line by 1 mT. Vzz is the electric field gradient's principal value of largest size, and η is |Vxx − Vyy|/|Vzz|. In the methods other than HSE06, b and Vzz are from the principal values whose axes lie nearest to HSE06's. An atom's spin is the net spin, in electrons, of all the space that is nearer to it than to any other atom, so a vacancy's is shared among its neighbours. The parts by angular momentum are those within its PAW sphere, which misses much of a diffuse orbital and can take in some of a neighbour's. Places are in Å from the defect's middle. They and the axes are in the Cartesian frame of the primitive cell below. A small v is a vacancy.", "notes": ["Spin lies in the d shell of Sc. Except in high-spin d⁵ and octahedral d³, the missing orbital term can change its couplings by up to a factor of three, or even their sign.", "The quadrupole coupling of Al may be somewhat too small, through its PAW file."], "structure_in_HSE06": {"in_words": "One O lies 0.35 Å from a 4-fold site of N, with 3 Al at 1.84 to 1.96 Å and 1 Sc at 2.14 Å. One Sc lies on a 4-fold site of Al, with 3 N at 2.02 to 2.13 Å and 1 O at 2.14 Å. Those two atoms are 2.14 Å apart.", "atoms_as_element_x_y_z_spin": ["O -0.92 0.41 -0.38 0.07", "Sc 0.92 -0.41 0.38 0.38", "Al -2.28 -0.56 0.38 0.00", "Al -0.69 0.38 -2.22 0.00", "Al -0.55 2.14 0.44 0.19", "N 2.65 0.44 -0.26 0.01", "N 0.94 -0.54 2.45 0.02", "N 0.91 -2.45 -0.22 0.02"]}, "spin_on_all_atoms_by_element": {"HSE06": {"Al": 0.34, "N": 0.21, "O": 0.07, "Sc": 0.38}, "DD-PBE0": {"Al": 0.34, "N": 0.22, "O": 0.07, "Sc": 0.37}, "r²SCAN": {"Al": 0.34, "N": 0.23, "O": 0.07, "Sc": 0.37}, "PBEsol": {"Al": 0.36, "N": 0.25, "O": 0.07, "Sc": 0.32}, "PBEsol on the mesh": {"Al": 0.35, "N": 0.23, "O": 0.07, "Sc": 0.35}}, "isotopes": {"⁴⁵Sc": {"I": "7/2", "γ/2π_MHz/T": 10.359, "Q_barn": -0.22, "natural_abundance_percent": 100.0, "tests_on_radicals": {"with pure d spin": {"all_electron_a_in_HSE06_MHz": -230, "VASP's_error_percent": {"HSE06": 3, "r²SCAN": -24, "PBEsol": 4}}, "with s-like spin": {"all_electron_a_in_HSE06_MHz": 1569, "VASP's_error_percent": {"HSE06": -4, "r²SCAN": 1, "PBEsol": -4}}, "VASP's_error_in_b_in_HSE06_percent": 13}}, "¹⁷O": {"I": "5/2", "γ/2π_MHz/T": -5.774, "Q_barn": -0.0256, "natural_abundance_percent": 0.038, "tests_on_radicals": {"with s-like spin": {"all_electron_a_in_HSE06_MHz": -275, "VASP's_error_percent": {"HSE06": 3, "r²SCAN": 15, "PBEsol": 6}}, "with pure p spin": {"all_electron_a_in_HSE06_MHz": -58.8, "VASP's_error_percent": {"HSE06": 5, "r²SCAN": 69, "PBEsol": 19}}, "VASP's_error_in_b_in_HSE06_percent": 2}}, "²⁷Al": {"I": "5/2", "γ/2π_MHz/T": 11.103, "Q_barn": 0.1466, "natural_abundance_percent": 100.0, "tests_on_radicals": {"with s-like spin": {"all_electron_a_in_HSE06_MHz": 640, "VASP's_error_percent": {"HSE06": -1, "r²SCAN": -5, "PBEsol": 0}}, "with pure p spin": {"all_electron_a_in_HSE06_MHz": -118, "VASP's_error_percent": {"HSE06": 4, "r²SCAN": 11, "PBEsol": -4}}, "VASP's_error_in_b_in_HSE06_percent": 0}}, "¹⁴N": {"I": "1", "γ/2π_MHz/T": 3.078, "Q_barn": 0.02044, "natural_abundance_percent": 99.632, "tests_on_radicals": {"with s-like spin": {"all_electron_a_in_HSE06_MHz": 127, "VASP's_error_percent": {"HSE06": 2, "r²SCAN": 13, "PBEsol": 5}}, "with pure p spin": {"all_electron_a_in_HSE06_MHz": 26.2, "VASP's_error_percent": {"HSE06": 6, "r²SCAN": 67, "PBEsol": 22}}, "VASP's_error_in_b_in_HSE06_percent": 3}}}, "about_the_shells": "No symmetry was imposed on the runs. The approximate point group has those of the crystal's operations that keep the nearby atoms within 0.07 Å (0.2 Å in a flexible network, if its bonds match), and the main spins and their couplings within 15%, in HSE06 or on a mesh if one was run. Spins and tensors are averaged over it, since the supercell and its k-point often have less symmetry than the defect. Where they split like nuclei by more than that, the group found is too low. A shell is the nuclei of one element that lie about as far from the defect's middle and whose principal values match within about 5% of the largest, by symmetry or by chance. Its values are their mean, and its place, neighbours and axis are those of one of them. Only the defect's own atoms, those with the most spin and the most strongly coupled are given, and none that lies nearly as close to the defect's image in the next cell. The values are for one frozen structure, whose spin can be gathered on fewer atoms than ESR finds. A real centre that hops or tunnels between like distortions shows their average, and one on another of the host's sites may differ.", "approximate_point_group": "C1", "shells": [{"nucleus": "⁴⁵Sc", "count": 1, "role": "the defect's own and the one with the most spin in HSE06", "place_Å": "0.92 -0.40 0.38", "neighbours": "3 N at 2.02 to 2.13 Å and 1 O at 2.14 Å", "spin_on_each_atom": {"HSE06": 0.376, "DD-PBE0": 0.374, "r²SCAN": 0.367, "PBEsol": 0.323, "PBEsol on the mesh": 0.355}, "spin_in_its_sphere_in_HSE06": {"s": 0.014, "p": 0.035, "d": 0.257}, "isotropic_a_MHz": {"HSE06": 95.6, "DD-PBE0": 95.6, "r²SCAN": 123, "PBEsol": 91.4}, "core's_part_of_a_in_HSE06_MHz": -50.1, "axial_b_MHz": {"HSE06": 36.7, "DD-PBE0": 36.8, "r²SCAN": 36.0, "PBEsol": 31.6, "PBEsol on the mesh": 35.3}, "principal_values_in_HSE06_MHz": [169, 66.5, 51.4], "axis_of_b_in_HSE06": "-0.09 0.96 0.25", "quadrupole_coupling_eQVzz/h_MHz": {"HSE06": 22.9, "DD-PBE0": 23.0, "r²SCAN": 21.9, "PBEsol": 18.2, "PBEsol on the mesh": 21.0}, "η_in_HSE06": 0.53}, {"nucleus": "¹⁷O", "count": 1, "role": "the defect's own", "place_Å": "-0.92 0.40 -0.38", "from_the_nearest_atom_with_the_most_spin_Å": 2.14, "neighbours": "3 Al at 1.84 to 1.96 Å and 1 Sc at 2.14 Å", "spin_on_each_atom": {"HSE06": 0.07, "DD-PBE0": 0.07, "r²SCAN": 0.069, "PBEsol": 0.067, "PBEsol on the mesh": 0.07}, "spin_in_its_sphere_in_HSE06": {"s": 0.007, "p": 0.028}, "isotropic_a_MHz": {"HSE06": -63.1, "DD-PBE0": -63.2, "r²SCAN": -67.5, "PBEsol": -70.0, "PBEsol on the mesh": -58.0}, "core's_part_of_a_in_HSE06_MHz": 4.19, "axial_b_MHz": {"HSE06": -7.25, "DD-PBE0": -7.27, "r²SCAN": -7.27, "PBEsol": -6.43, "PBEsol on the mesh": -7.03}, "principal_values_in_HSE06_MHz": [-77.6, -56.0, -55.7], "axis_of_b_in_HSE06": "0.44 0.74 0.51", "quadrupole_coupling_eQVzz/h_MHz": {"HSE06": 2.14, "DD-PBE0": 2.12, "r²SCAN": 2.11, "PBEsol": 1.97, "PBEsol on the mesh": 1.95}, "η_in_HSE06": 0.66}, {"nucleus": "²⁷Al", "count": 1, "place_Å": "-0.55 2.14 0.44", "from_the_nearest_atom_with_the_most_spin_Å": 2.94, "neighbours": "3 N at 1.89 to 1.92 Å and 1 O at 1.96 Å", "spin_on_each_atom": {"HSE06": 0.19, "DD-PBE0": 0.19, "r²SCAN": 0.188, "PBEsol": 0.17, "PBEsol on the mesh": 0.181}, "spin_in_its_sphere_in_HSE06": {"s": 0.012, "p": 0.03, "d": 0.016}, "isotropic_a_MHz": {"HSE06": 108, "DD-PBE0": 109, "r²SCAN": 116, "PBEsol": 122, "PBEsol on the mesh": 119}, "axial_b_MHz": {"HSE06": 15.1, "DD-PBE0": 15.0, "r²SCAN": 15.1, "PBEsol": 13.2, "PBEsol on the mesh": 14.4}, "principal_values_in_HSE06_MHz": [138, 93.1, 93.1], "axis_of_b_in_HSE06": "-0.65 0.75 -0.14", "quadrupole_coupling_eQVzz/h_MHz": {"HSE06": 9.25, "DD-PBE0": 9.25, "r²SCAN": 8.98, "PBEsol": 8.85, "PBEsol on the mesh": 8.82}, "η_in_HSE06": 0.21}, {"nucleus": "¹⁴N", "count": 1, "place_Å": "0.94 3.11 -0.23", "from_the_nearest_atom_with_the_most_spin_Å": 3.57, "neighbours": "4 Al at 1.87 to 1.90 Å", "spin_on_each_atom": {"HSE06": 0.06, "DD-PBE0": 0.06, "r²SCAN": 0.061, "PBEsol": 0.057, "PBEsol on the mesh": 0.059}, "spin_in_its_sphere_in_HSE06": {"s": 0.01, "p": 0.028}, "isotropic_a_MHz": {"HSE06": 32.5, "DD-PBE0": 32.6, "r²SCAN": 35.4, "PBEsol": 35.5, "PBEsol on the mesh": 30.9}, "core's_part_of_a_in_HSE06_MHz": -1.57, "axial_b_MHz": {"HSE06": 2.24, "DD-PBE0": 2.25, "r²SCAN": 2.34, "PBEsol": 1.95, "PBEsol on the mesh": 2.13}, "principal_values_in_HSE06_MHz": [37.0, 30.3, 30.2], "axis_of_b_in_HSE06": "0.11 0.94 -0.33", "quadrupole_coupling_eQVzz/h_MHz": {"HSE06": -0.18, "DD-PBE0": -0.18, "r²SCAN": -0.17, "PBEsol": -0.16, "PBEsol on the mesh": -0.16}, "η_in_HSE06": 0.97}, {"nucleus": "²⁷Al", "count": 1, "place_Å": "0.93 4.87 0.40", "from_the_nearest_atom_with_the_most_spin_Å": 5.28, "neighbours": "4 N at 1.87 to 1.90 Å", "spin_on_each_atom": {"HSE06": 0.01, "DD-PBE0": 0.01, "r²SCAN": 0.011, "PBEsol": 0.012, "PBEsol on the mesh": 0.011}, "spin_in_its_sphere_in_HSE06": {"s": 0.003, "p": 0.003, "d": 0.001}, "isotropic_a_MHz": {"PBEsol": 38.8, "PBEsol on the mesh": 30.9}, "axial_b_MHz": {"HSE06": 1.47, "DD-PBE0": 1.48, "r²SCAN": 1.52, "PBEsol": 1.35, "PBEsol on the mesh": 1.47}, "principal_values_in_HSE06_MHz": [32.4, 28.2, 27.9], "axis_of_b_in_HSE06": "-0.08 0.74 0.67", "quadrupole_coupling_eQVzz/h_MHz": {"HSE06": 2.0, "DD-PBE0": 2.01, "r²SCAN": 1.94, "PBEsol": 1.87, "PBEsol on the mesh": 1.83}, "η_in_HSE06": 0.17}, {"nucleus": "²⁷Al", "count": 1, "place_Å": "-2.19 3.07 2.90", "from_the_nearest_atom_with_the_most_spin_Å": 5.31, "neighbours": "4 N at 1.87 to 1.90 Å", "spin_on_each_atom": {"HSE06": 0.01, "DD-PBE0": 0.01, "r²SCAN": 0.011, "PBEsol": 0.012, "PBEsol on the mesh": 0.012}, "spin_in_its_sphere_in_HSE06": {"s": 0.003, "p": 0.003, "d": 0.001}, "isotropic_a_MHz": {"HSE06": 27.9, "DD-PBE0": 28.1, "r²SCAN": 30.8, "PBEsol": 34.8, "PBEsol on the mesh": 30.5}, "axial_b_MHz": {"HSE06": 1.61, "DD-PBE0": 1.62, "r²SCAN": 1.69, "PBEsol": 1.47, "PBEsol on the mesh": 1.71}, "principal_values_in_HSE06_MHz": [31.2, 26.4, 26.2], "axis_of_b_in_HSE06": "0.94 -0.34 -0.07", "quadrupole_coupling_eQVzz/h_MHz": {"HSE06": 2.14, "DD-PBE0": 2.14, "r²SCAN": 2.09, "PBEsol": 2.0, "PBEsol on the mesh": 2.05}, "η_in_HSE06": 0.55}, {"nucleus": "¹⁴N", "count": 1, "place_Å": "-0.64 2.18 2.34", "from_the_nearest_atom_with_the_most_spin_Å": 3.6, "neighbours": "4 Al at 1.87 to 1.90 Å", "spin_on_each_atom": {"HSE06": 0.051, "DD-PBE0": 0.051, "r²SCAN": 0.052, "PBEsol": 0.049, "PBEsol on the mesh": 0.051}, "spin_in_its_sphere_in_HSE06": {"s": 0.008, "p": 0.02}, "isotropic_a_MHz": {"HSE06": 26.2, "DD-PBE0": 26.3, "r²SCAN": 28.6, "PBEsol": 30.1, "PBEsol on the mesh": 26.2}, "core's_part_of_a_in_HSE06_MHz": -1.05, "axial_b_MHz": {"HSE06": 1.65, "DD-PBE0": 1.66, "r²SCAN": 1.73, "PBEsol": 1.42, "PBEsol on the mesh": 1.58}, "principal_values_in_HSE06_MHz": [29.6, 24.7, 24.5], "axis_of_b_in_HSE06": "-0.42 0.55 0.72", "quadrupole_coupling_eQVzz/h_MHz": {"HSE06": -0.24, "DD-PBE0": -0.24, "r²SCAN": -0.24, "PBEsol": -0.24, "PBEsol on the mesh": -0.21}, "η_in_HSE06": 0.84}, {"nucleus": "²⁷Al", "count": 1, "place_Å": "2.46 2.17 0.41", "from_the_nearest_atom_with_the_most_spin_Å": 3.0, "neighbours": "4 N at 1.87 to 1.91 Å", "spin_on_each_atom": {"HSE06": 0.063, "DD-PBE0": 0.063, "r²SCAN": 0.061, "PBEsol": 0.056, "PBEsol on the mesh": 0.061}, "spin_in_its_sphere_in_HSE06": {"s": -0.001, "p": 0.005, "d": 0.007}, "isotropic_a_MHz": {"HSE06": -6.92, "DD-PBE0": -6.62, "r²SCAN": -5.97, "PBEsol": -0.22, "PBEsol on the mesh": -0.32}, "axial_b_MHz": {"HSE06": 3.73, "DD-PBE0": 3.74, "r²SCAN": 3.7, "PBEsol": 3.46, "PBEsol on the mesh": 3.88}, "principal_values_in_HSE06_MHz": [-10.7, -10.6, 0.55], "axis_of_b_in_HSE06": "0.78 0.56 -0.27", "quadrupole_coupling_eQVzz/h_MHz": {"HSE06": -2.36, "DD-PBE0": -2.36, "r²SCAN": -2.22, "PBEsol": -2.16, "PBEsol on the mesh": -2.14}, "η_in_HSE06": 0.38}], "agreement_between_methods": {"about": "Each is against HSE06. The overlap is 1 − Σ|s − s′|/Σ(|s| + |s′|) over all atoms, and is 1 where their spins are the same. The counts and the mean are over the shells above that have a principal value of 5 MHz or more in HSE06, and the mean is of the changes' sizes, in the principal value whose axis lies nearest to that of HSE06's largest. DD-PBE0 has nearly HSE06's share of exact exchange in this host, so their agreement is little test.", "DD-PBE0": {"overlap_of_the_atoms'_spins": 1.0, "shells_with_the_same_sign_of_a": "8 of 8", "same_strongest_shell": true, "mean_change_in_the_largest_principal_value_percent": 1}, "r²SCAN": {"overlap_of_the_atoms'_spins": 0.98, "shells_with_the_same_sign_of_a": "8 of 8", "same_strongest_shell": true, "mean_change_in_the_largest_principal_value_percent": 9}, "PBEsol": {"overlap_of_the_atoms'_spins": 0.91, "shells_with_the_same_sign_of_a": "8 of 8", "same_strongest_shell": true, "mean_change_in_the_largest_principal_value_percent": 20}}, "host_crystal": {"space_group": "P6_3mc", "primitive_cell_Å": ["3.1071 0.0000 0.0000", "-1.5536 2.6908 0.0000", "0.0000 0.0000 4.9789"], "supercell_matrix": [[-4, 0, 0], [1, -2, 2], [2, 5, 0]], "nearest_image_Å": 12.4}, "run_times": ["a rough start in PBEsol or PBEsol+U, an HSE06 relaxation, and the couplings in HSE06 and then in the three other methods, and in PBEsol on a mesh, in VASP (160 atoms): 2,730 s on 16 vCPUs (AMD EPYC)."]}